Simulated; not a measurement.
{"formula": "C14H9IN2", "space_group": "P-1", "property": "band gap", "method": {"name": "HSE06, without phonons or spin–orbit coupling, but for the values that name the coupling", "program": "dft", "known_error": ""}, "notes": ["The change that spin–orbit coupling makes to the gap is from HSE06 made self-consistent with it.", "Coordinates of k are in the reciprocal axes of the conventional cell."], "values": {"band_gap_eV": 2.82, "gap_type": "indirect", "valence_top_at": "zone-boundary point k = (0.5, 0, −0.5)", "conduction_bottom_at": "Γ", "least_direct_gap_eV": 2.89, "least_direct_gap_at": "Γ", "band_gap_with_spin_orbit_eV": 2.8, "least_direct_gap_with_spin_orbit_eV": 2.85}, "structure": {"cell": {"a": 4.047, "b": 11.338, "c": 13.416, "alpha": 71.2, "beta": 90.4, "gamma": 83.82}, "sites": [["C", "2i", 0.0055, 0.3408, 0.377], ["C", "2i", 0.0196, 0.1676, 0.5789], ["C", "2i", 0.1333, 0.7098, 0.4401], ["C", "2i", 0.134, 0.6231, 0.5417], ["C", "2i", 0.1548, 0.2187, 0.3971], ["C", "2i", 0.1638, 0.1321, 0.498], ["C", "2i", 0.198, 0.2435, 0.9726], ["C", "2i", 0.2237, 0.3639, 0.9739], ["C", "2i", 0.2781, 0.0865, 0.8845], ["C", "2i", 0.3154, 0.2088, 0.887], ["C", "2i", 0.3625, 0.4498, 0.8902], ["C", "2i", 0.4057, 0.7443, 0.2841], ["C", "2i", 0.4629, 0.294, 0.8029], ["C", "2i", 0.4818, 0.415, 0.8061], ["H", "2i", 0.0028, 0.5921, 0.7016], ["H", "2i", 0.0337, 0.0996, 0.6577], ["H", "2i", 0.0858, 0.1765, 0.0361], ["H", "2i", 0.1341, 0.3902, 0.0405], ["H", "2i", 0.2505, 0.528, 0.5565], ["H", "2i", 0.2795, 0.0369, 0.5147], ["H", "2i", 0.3785, 0.5446, 0.8905], ["H", "2i", 0.4086, 0.5196, 0.2592], ["H", "2i", 0.4263, 0.8414, 0.2802], ["N", "2i", 0.243, 0.9879, 0.8808], ["N", "2i", 0.274, 0.6677, 0.3613], ["I", "2i", 0.3727, 0.1648, 0.2746]], "relaxed_in": "r²SCAN+rVV10", "starting_structure": "a measured one from the Crystallography Open Database"}, "ground_state": {"method": "r²SCAN+rVV10", "program": "dft", "energy_above_hull_meV_per_atom": 298, "band_gap_eV": 2.16, "band_gap_with_spin_orbit_eV": 2.15, "magnetic_order": "none"}, "run_times": {"this_property": ["HSE06 single point with band energies, 2 runs (52 atoms): 29 s (12 k-points, bands at 1 k-point) and 63 s (20 k-points, bands at 5 k-points) on 32 vCPUs (Intel Xeon).", "HSE06+SOC single point with band energies (52 atoms, 12 k-points, bands at 1 k-point): 2.9 min on 32 vCPUs (Intel Xeon).", "Together these used 2.4 vCPU-hours."]}}